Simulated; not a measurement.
{"film": "amorphous In–Ga–Zn oxide (In:Ga:Zn = 1:3:6)", "defect": "one added H", "series": "Added H atoms in amorphous In–Ga–Zn oxide (In:Ga:Zn = 1:3:6), from site to site", "method": "Plane-wave PAW DFT in our DFT code, at the one k-point (¼, ¼, ¼) and at the film's own fixed lattice. r²SCAN found the structures, with the middle of a smooth cutoff at 330 eV in the searches and then at 540 eV. HSE06, DD-PBE0 and HISS are single points at those structures, at 510 eV. DD-PBE0 has 1/ε∞ = 0.288 of exact exchange, by the film's calculated ε∞, and HISS is a double range-separated hybrid. An even number of electrons was relaxed without spin, and then tested for a lower magnetic state in r²SCAN, but in the hybrids only at saddles with a narrow gap. \"HSE06, relaxed\" is no single point, but has each structure converged again in HSE06. At each charge DFT relaxed starting structures about the site, and for a full shell that stayed there a learned potential proposed more. The lowest form at the site was taken, which needn't be the lowest in the cell. Where hops were searched, it then settled, step by step, into any lower minimum that it reaches with its electrons kept, either over less than 0.2 eV or, if that minimum is no hop away, by a way no higher than its lowest hop. Values are for the settled form unless they say otherwise. H was searched throughout one sphere, of radius 3.5 Å about an O, so its forms lie at different places. At +1 it's a hydroxyl. At −1 it was searched as H⁻ on metal, and separately as a hydroxyl beside two electrons that metals trap within 4.2 Å of the H, and a level takes the lower of those in each method unless it says otherwise. That second search mostly began by drawing two metals together as the O between them made way. It had no learned potential, hops or settling, so how fast its form arises is unknown, and charge 0 wasn't started from it. A formation energy has the Fermi level at the conduction edge, counts O from ½O₂ and H from ½H₂ at rest, and has Kumagai and Oba's correction for a charge's images. A level (q/q′) is the Fermi level at which those charges tie. Levels are counted from the same method's conduction edge in the perfect cell, with its atoms at rest, so a negative one is in the gap and a positive one in the band. That edge is at Γ, from a 2×2×2 mesh. Electrons that spread over more than a quarter of the atoms are the band's, and give no value. Atoms' shares and charges, lengths and harmonic wavenumbers are r²SCAN's. A free energy adds the ideal gas and three modes for each atom that comes or goes, and no other change in the film's vibrations or edges. To see whether the glass itself had relaxed, each full shell's form was undone, with any missing O put back in the best of up to 25 holes. A form one hop away wasn't, and may include such a gain. It's the end of one of the lowest few hops, and others may end lower. In, Ga and Zn count as bonded to O within 2.65, 2.35 and 2.5 Å, and to H within 2.45, 2.2 and 2.25. A bond to O is broken or made if it passes that by 0.15 Å on both sides. Coordinates are in Å from the O, the vacant site, the H or the middle of two H.", "film's_making": "The film is modelled by 8 cubic, periodic and stoichiometric cells of 154 atoms, with no surface and no hydrogen of their own. A learned potential cooled each from a melt, at 10 K/ps from 1,900 to 700 K, at no pressure. r²SCAN relaxed the cells to zero pressure, though a cube keeps a shear stress of about 1 GPa, and aged them: it put a vacancy (neutral, and +2) or a proton at each O, or a hydride beside each metal atom, relaxed, undid that and relaxed again, and kept any form that was over 0.04 eV lower with no O–O or metal–metal bond. A wider search can still find lower ones. A sputtered or ALD film isn't made so, and its structure may differ.", "known_errors": "At 34 sites r²SCAN's search was repeated with twice the effort and another seed. Of their 60 forms, 49 kept their energy within 0.05 eV. Seven came out lower, by up to 0.4 eV (about 30% of r²SCAN's gap), and four higher, by up to 0.75. Forms in five compositions were relaxed again in cells eight times as large, in r²SCAN at the lower cutoff and with no new search. Some bare vacancies then gave their electrons to the band, and fell by 0.4 to 1.5 eV (30% of r²SCAN's gap or more), so the small cell can hold forms that a film wouldn't. They were all three neutral ones whose filled level lay within 0.3 eV of the conduction edge, three of 13 from there to 0.7, and seven of nine at +1 within 0.6, but none of 13 deeper forms. With electrons kept at the defect, 39 levels moved by 0.05 eV (root mean square; 4% of that gap), and 81 formation energies by 0.06, but 20 others, in which more than five atoms move over 0.5 Å, by 0.18 (15%). At the same structures, 16 r²SCAN levels differed in VASP by 0.04 eV, and 40 formation energies by 0.07 (root mean squares; 3 and 5% of the gap). From each method's conduction edge, 29 levels lay on average 0.57 eV higher in r²SCAN than in the RPA with G₀W₀'s edge, and 0.40 higher in HSE06 (19 and 14% of G₀W₀'s gap). DD-PBE0's and HISS's differed from the RPA's by 2 and 5% of it (root mean squares), though their gaps are 17% wider. Those tests were made before the hydroxyl was searched at −1. With about twice the starts its energy stayed within 0.05 eV at 17 of 24 sites, fell at six, by up to 0.3 eV (about 25% of r²SCAN's gap), and rose at one, by 0.4. A site then also starts from the whole cell's other minima, which lowered about one in eight, by a median of 0.3 eV and up to 1.2. Others may be missed by as much. In cells eight times as large, 20 forms with two electrons trapped beside one H were relaxed again too. Five of the nine whose filled level lay over r²SCAN's conduction edge or within 0.3 eV of it gave them to the band, but none of 11 deeper ones. With their electrons kept, their levels moved by 0.05 eV (root mean square; 3% of r²SCAN's gap). With the hydroxyl, 13 r²SCAN levels differed in VASP by 0.02 eV (2% of the gap), and 11 lay on average 0.57 eV over the RPA's, HSE06's 0.36 over, DD-PBE0's 0.04 under and HISS's 0.06 over (19, 12, 1 and 2% of G₀W₀'s gap). The correction for images puts its whole charge at the H, which by a model of two point charges lowers its level by about 0.02 eV.", "lab_check": "We found no measured thermodynamic level or formation energy of this defect in an amorphous film, so those and their trends with composition are unchecked. r²SCAN and HSE06 make H a shallow donor in crystalline ZnO, In₂O₃ and β-Ga₂O₃, as H or muonium is observed to be, while DD-PBE0 and HISS put its (+1/−1) level 0.3 eV under β-Ga₂O₃'s conduction edge. In dense amorphous InGaZnO₄ each method makes the lowest H⁺ stabler than the lowest H⁻ up to the conduction edge, in all eight cells, and in HSE06 no neutral atom was stable at any of 58 sites, as measured carriers and muons imply. A hydroxyl beside two trapped electrons, which was searched after that check, is stabler than the cell's lowest H⁺ at the edge in one of them in DD-PBE0 and HISS, and in none in r²SCAN or HSE06. With no bar set, H⁻'s filled level there (at the 50 or so sites where it stood out from the valence band) was on average 27% shallower in HSE06 than a measured state that grows with H but may be OH's, and 3 to 6% deeper in HISS and DD-PBE0. Five of hydrogen's harmonic wavenumbers in crystalline ZnO and In₂O₃ were 5.3% from measured ones in r²SCAN (root mean square, with the stretches' anharmonicity taken out), which just misses our bar of 5%. HSE06's gap of amorphous InGaZnO₄ is 21% under measured ones, and DD-PBE0's and HISS's are 8 to 9% over.", "cell": {"atoms": "In7 Ga21 Zn42 O84", "side_Å": 12.53, "film's_density_g/cm³": 5.44}, "site": "cell 3, site 132, an O that was chosen at random, apart from its cell's others", "cell's_gap_eV": {"r²SCAN": 1.51, "HSE06": 2.72, "DD-PBE0": 3.8, "HISS": 3.64, "HSE06, relaxed": 2.77}, "calculated_static_permittivity_in_the_correction": 11.7, "charges": [{"charge": "+1", "starting_structures": "55, of which 13 went to another place or bonding", "hydrogen_is": "a hydroxyl", "hydrogen": [{"nearest_O_Å": 0.97, "next_O_Å": 2.25, "between_those_O_Å": 3.21, "nearest_O's_metals": "Zn at 1.97 Å (4 O), In at 2.14 Å (5 O)", "Bader_charge_e": 0.58}], "from_the_chosen_site_Å": 3.65, "film's_change": {"furthest_move": "Zn by 0.70 Å", "move_over_0.5_Å": "1 Zn and 1 O", "bonds_broken": "2 Zn–O", "bonds_made": "1 Zn–O"}, "atoms_within_3.5_Å_xyz": "H 0.00 0.00 0.00; O -0.84 0.48 0.06; O 1.86 -1.20 -0.42; Zn -2.08 -0.51 1.23; Zn 1.88 0.35 -1.63; In -0.88 2.30 -1.05; O 0.27 1.25 -2.59; O 0.54 -2.02 2.02; Ga 2.18 -1.44 1.35; Zn -1.34 -2.35 -1.28; O 2.31 1.90 -0.56; Zn 0.32 -0.21 3.06; O 2.11 0.19 2.26; O -2.55 -2.06 0.16; O -1.63 -0.29 3.05", "H's_wavenumbers_cm⁻¹": [3649, 987, 495], "formation_energy_eV": {"r²SCAN": -0.9, "HSE06": -0.67, "DD-PBE0": -0.24, "HISS": -0.36}, "of_which_the_images'_correction_in_r²SCAN_eV": 0.12, "to_add_for_a_free_energy_eV": {"for its H, against 0.05 bar of H₂": {"100 °C": 0.43}}}, {"charge": "0", "searched_without": "any start from the hydroxyl beside trapped electrons, which with one electron may be a form too, and the lowest", "starting_structures": "2, of which 2 gave electrons to the conduction band", "no_form": "r²SCAN found none here, and the hybrids weren't tried."}, {"charge": "−1", "searched_as": "H⁻ on metal", "starting_structures": "45, of which 10 went to another place or bonding and 3 gave electrons to the conduction band", "hydrogen_is": "H on metal", "hydrogen": [{"nearest_O_Å": 2.355, "its_metals": "Ga at 1.71 Å (4 O), Zn at 1.77 Å (4 O)", "Bader_charge_e": -0.5}], "from_the_chosen_site_Å": 2.1, "film's_change": {"furthest_move": "Zn by 0.72 Å", "move_over_0.5_Å": "1 Zn", "bonds_broken": "1 Zn–O", "bonds_made": "1 Zn–O"}, "atoms_within_3.5_Å_xyz": "H 0.00 0.00 0.00; Ga -0.07 -1.23 1.19; Zn -0.67 1.64 -0.12; Ga -1.07 -0.91 -1.71; O -1.15 -2.05 -0.17; O 1.27 2.04 0.20; O 1.49 -0.46 1.88; O -1.89 0.73 -1.44; Ga 2.41 0.70 0.84; O 0.55 -0.75 -2.55; O -1.35 -0.70 2.37; O 3.36 -0.22 -0.39; O -1.59 2.82 1.19", "H's_wavenumbers_cm⁻¹": [1568, 1068, 759], "highest_filled_Kohn–Sham_level_with_over_8%_on_H,_where_near_or_over_the_valence_edge_eV": {"r²SCAN": -1.09, "HSE06": -2.11, "DD-PBE0": -3.15, "HISS": -2.92, "HSE06, relaxed": -2.13}, "formation_energy_eV": {"r²SCAN": 1.18, "HSE06": 1.02, "DD-PBE0": 0.58, "HISS": 0.75, "HSE06, relaxed": 0.99}, "of_which_the_images'_correction_in_r²SCAN_eV": 0.13, "to_add_for_a_free_energy_eV": {"for its H, against 0.05 bar of H₂": {"100 °C": 0.33, "250 °C": 0.45}}}, {"charge": "−1", "searched_as": "a hydroxyl beside two trapped electrons", "starting_structures": "95, of which 32 gave electrons to the conduction band, 4 trapped their charge elsewhere in the film and 13 went to another place or bonding", "hydrogen_is": "a hydroxyl", "hydrogen": [{"nearest_O_Å": 0.974, "next_O_Å": 2.25, "between_those_O_Å": 3.07, "nearest_O's_metals": "Zn at 1.97 Å (4 O), Zn at 2.18 Å (4 O), In at 2.20 Å (6 O)", "Bader_charge_e": 0.59}], "trapped_electrons": {"of_the_highest_filled_level": "In with 4 O has 30% (and gains 0.86 e), Zn with 4 O has 6% (and gains 0.06 e)", "closest_of_those_metals": "In–Zn at 3.09 Å, against 3.39 in the perfect film"}, "from_the_chosen_site_Å": 2.48, "film's_change": {"furthest_move": "O by 1.47 Å", "move_over_0.5_Å": "3 O and 1 In", "bonds_broken": "1 In–O and 1 Zn–O", "bonds_made": "1 In–O and 1 Zn–O"}, "atoms_within_3.5_Å_xyz": "H 0.00 0.00 0.00; O 0.32 0.52 0.75; O 0.62 -1.63 -1.42; Zn -1.14 1.15 1.91; Zn 1.00 -1.04 2.12; In 2.35 1.25 0.29; O 2.57 -0.90 0.80; O -2.08 -1.89 -0.64; Ga 1.72 -0.54 -2.36; O -1.65 -0.63 2.43; Zn -1.76 -2.11 1.23; O 0.23 -2.68 1.37; Zn 1.71 -2.58 0.00; O 0.52 0.74 -2.98; Ga -0.82 -2.74 -1.60; O -2.40 1.55 -1.85; O 3.05 0.50 -1.58", "H's_wavenumbers_cm⁻¹": [3609, 950, 648], "trapped_electrons'_Kohn–Sham_level_eV": {"r²SCAN": 0.13, "HSE06": -0.33, "DD-PBE0": -1.19, "HISS": -0.65, "HSE06, relaxed": -0.52}, "formation_energy_eV": {"r²SCAN": 0.77, "HSE06": 0.58, "DD-PBE0": 0.19, "HISS": 0.46, "HSE06, relaxed": 0.54}, "of_which_the_images'_correction_in_r²SCAN_eV": 0.11, "to_add_for_a_free_energy_eV": {"for its H, against 0.05 bar of H₂": {"100 °C": 0.44}}, "relaxed_at_+1,_in_r²SCAN_at_the_lower_cutoff": {"over_the_form_given_at_+1_eV": 0.54, "film's_furthest_atom_from_its_first_place_Å": 0.34}}], "level_(+1/−1)_from_the_conduction_edge_eV": {"r²SCAN": 0.83, "HSE06": 0.62, "DD-PBE0": 0.21, "HISS": 0.41}, "that_level_with_each_form_at_−1_eV": {"searched as H⁻ on metal": {"r²SCAN": 1.04, "HSE06": 0.84, "DD-PBE0": 0.41, "HISS": 0.56}, "searched as a hydroxyl beside two trapped electrons": {"r²SCAN": 0.83, "HSE06": 0.62, "DD-PBE0": 0.21, "HISS": 0.41}}, "stable_charge_at_the_conduction_edge,_before_any_hop": {"r²SCAN": "+1", "HSE06": "+1", "DD-PBE0": "+1", "HISS": "+1"}, "those_methods_agree_on_it": true, "notes": ["At charge +1, relaxing in HSE06 led to another structure, with a move of 0.8 Å, so that has no value.", "At charge +1, it settled outside the places or the bonding that were searched, and the values are for where it went.", "In the second form at −1, in r²SCAN, the highest filled level lies over the conduction edge or within 0.3 eV of it, so in a larger cell the band may take its electrons.", "In the second form at −1, a start whose charge was trapped further off, and so doesn't count as this defect's, lay 0.3 eV lower in the search.", "In the second form at −1, the film doesn't go back once the defect is undone, but in r²SCAN stays 1.46 eV over where it began."], "note_on_the_runs": "A run of rough relaxations has up to four, with the time of all and the steps of the longest.", "run_times": ["rough r²SCAN relaxations of a search, in our DFT code, 32 runs (154 to 155 atoms): 47 to 495 s each on 8 vCPUs (AMD EPYC).", "relaxations with a learned potential, and not DFT, 2 runs (155 atoms): 6 to 8 s each on one shared H100.", "r²SCAN relaxation and single point, in our DFT code, 4 runs (154 to 155 atoms): 192 to 657 s each on 8 vCPUs (AMD EPYC, Intel Xeon).", "single points in HSE06, DD-PBE0, HISS, with the search for lower states, in our DFT code, 3 runs (154 to 155 atoms): 36 to 52 s each on one H200.", "HSE06 relaxation and single point, in our DFT code, 3 runs (154 to 155 atoms): 19 to 23 s each on one H200.", "r²SCAN force constants by finite differences, in our DFT code, 3 runs (155 atoms): 196 to 384 s each on 8 vCPUs (AMD EPYC).", "the molecule H₂ in each method, in our DFT code (2 atoms): 46 s on one H200.", "rough r²SCAN relaxations of a search, in our DFT code, 26 runs (154 to 155 atoms): 116 to 2,032 s each on 4 vCPUs (AMD EPYC, Intel Xeon).", "single points in HSE06, DD-PBE0, HISS, with the search for lower states, in our DFT code (155 atoms): 42 s on one H100.", "HSE06 relaxation and single point, in our DFT code (155 atoms): 23 s on one H100.", "r²SCAN relaxation and single point, in our DFT code (154 atoms): 11 s on one H200.", "single points in r²SCAN, HSE06, DD-PBE0, HISS, with the search for lower states, in our DFT code (154 atoms): 92 s on one H200.", "single points in HSE06, with the search for lower states, in our DFT code (154 atoms): 34 s on one H200."]}